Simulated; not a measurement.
{"formula": "VNi4Ga", "space_group": "C2/m", "property": "magnetic ground state among collinear orders", "method": {"name": "r²SCAN", "program": "dft", "known_error": "On metals of V to Ni other than oxides and halides in our tests, it told rightly whether a magnet has a net moment or is an antiferromagnet in 82 of 96, made strong magnets' net moments 14% too large on average, and gave moments to 13 of 22 that have no magnetic order. Its competing phases and elements may have used any of our builds. Put on one zero, their energies agreed within 0.13 meV per atom in nine of ten, but about one magnetic run in fifty ended in another state."}, "structure": {"cell": {"a": 8.09, "b": 3.383, "c": 5.216, "beta": 108.4}, "sites": [["V", "2a", 0, 0, 0], ["Ni", "4i", 0.3328, 0, 0.1574], ["Ni", "4i", 0.3381, 0, 0.673], ["Ga", "2c", 0, 0, 0.5]], "relaxed_in": "r²SCAN", "starting_structure": "a calculated one from the Alexandria database"}, "values": {"magnetic_order": "none", "kind_of_order_is_decided_in_this_method": true, "net_moment_μB_per_formula_unit": 0.0}, "ground_state": {"method": "r²SCAN", "program": "dft", "energy_above_hull_meV_per_atom": 47}, "notes_on_the_results": {"notes": ["No lower state came from starting with parallel or opposed spins."]}}